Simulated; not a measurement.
{"formula": "Sr2CdPuO6", "space_group": "P2_1/c", "property": "relaxed structure and formation energy", "method": {"name": "r²SCAN+U (U = 1 eV on Pu)", "program": "dft", "known_error": "On 18 oxides and halides of Np and Pu in our tests, each left out of the fit of its elements' energies, it missed measured formation enthalpies by 0.04 eV per atom on average, but, partly against estimated enthalpies, it put some halides 0.05 to 0.27 too low."}, "notes": ["A learned potential took the relaxation's first steps, and DFT finished it. No distortion of lower symmetry was looked for, except any that an order of spins or orbitals brings, so the crystal may be unstable against one.", "The values with spin–orbit coupling rest on a further run, with no atom moved and the spins started along c. All the others leave it out.", "The hull is built from a list of measured and predicted phases of these elements, in the same method. Most of those were relaxed by a learned potential and then loosely by DFT, which in a few left the potential's cell as it was.", "The energies of the metals with a U, and of O₂, F₂ and Cl₂, each have a shift that is fitted to measured formation enthalpies.", "The density takes Pu's mass number as 244.", "A label such as O1 counts that element's sites, in the structure's order.", "The formation energy is relative to fcc Sr (ferromagnetic in r²SCAN, unlike the real metal; the moments lower that metal by about 8 meV per Sr atom), hcp Cd, Pu's fitted energy and O₂'s fitted energy.", "Our list of phases has no other structure of this formula, so none was compared.", "The moments on plutonium are the spins alone, without the orbital moment, which opposes the spin and is usually as large or larger. The real moments on plutonium, and their order, may be quite different, or they may vanish.", "Plutonium has no stable isotope, so this crystal is radioactive.", "Its gap is called direct or indirect in the zone of the magnetic cell, which is twice as large as the crystal's primitive cell and folds its bands.", "The formation energy isn't corrected for spin–orbit coupling.", "In our tests on NpO₂ and PuO₂, the gap in r²SCAN+U was 0.9 to 1.4 eV too narrow (against the measured gaps in McCleskey et al., J. Appl. Phys. 113, 013515, 2013).", "r²SCAN+U can choose the wrong magnetic order, or give one to a crystal that really has none."], "caution": "Some of these results are doubtful; see the notes after them.", "values": {"formation_energy_eV_per_atom": -2.709, "energy_above_hull_meV_per_atom": 12, "band_gap_eV": 1.29, "gap_is_direct": true, "least_direct_gap_eV": 1.29, "density_g_per_cm3": 7.06, "volume_Å3_per_atom": 14.76, "magnetic_order": "antiferromagnetic", "kind_of_order_is_decided_in_this_method": true, "net_moment_μB_per_formula_unit": 0.0, "band_gap_with_spin_orbit_eV": 1.83, "dimensions_of_bonding": 3, "is_polar": false, "nearest_neighbours_Å": {"Pu–O": 2.06, "Cd–O": 2.28, "Sr–O": 2.49}, "neighbours": {"Sr": "8 O at 2.49 to 2.99 Å [2 more O at 3.49 to 3.59 Å]", "Cd": "6 O (2 at 2.28 and 4 at 2.30 Å) [CdO₆ octahedron, angles 87 to 93°]", "Pu": "6 O (4 at 2.06 and 2 at 2.08 Å) [PuO₆ octahedron]", "O1": "1 Pu at 2.06 Å, 1 Cd at 2.30 Å and 3 Sr (1 at 2.52, 1 at 2.84 and 1 at 2.91 Å)", "O2": "1 Pu at 2.08 Å, 1 Cd at 2.30 Å and 3 Sr (1 at 2.53, 1 at 2.77 and 1 at 2.99 Å)", "O3": "1 Pu at 2.06 Å, 1 Cd at 2.28 Å and 2 Sr at 2.49 and 2.58 Å"}, "shortest_distances_of_other_pairs_Å": {"Sr–Cd": 3.42, "Sr–Pu": 3.43}, "lowest_mixture_of_other_formulas": [{"formula": "Sr2PuO5", "space_group": "P2_1/c", "share_of_atoms": 0.8, "formation_energy_eV_per_atom": -3.068, "structure_is_by_analogy": true}, {"formula": "CdO", "space_group": "Fm-3m", "share_of_atoms": 0.2, "formation_energy_eV_per_atom": -1.331, "structure_is_from": "the Materials Project"}], "energy_above_that_mixture_meV_per_atom": 12}, "structure": {"cell": {"a": 5.879, "b": 6.023, "c": 10.202, "beta": 125.18}, "sites": [["Sr", "4e", 0.2376, 0.049, 0.7485], ["Cd", "2a", 0, 0, 0], ["Pu", "2d", 0.5, 0, 0.5], ["O", "4e", 0.1706, 0.188, 0.4553], ["O", "4e", 0.2561, 0.7183, 0.4454], ["O", "4e", 0.3605, 0.0367, 0.2635]], "relaxed_in": "r²SCAN+U (U = 1 eV on Pu)", "before_relaxation": {"source": "a calculated one from the Alexandria database", "space_group": "P2_1/c", "cell": {"a": 5.926, "b": 6.1, "c": 10.28, "beta": 124.95}, "sites": [["Sr", "4e", 0.236, 0.0499, 0.7478], ["Cd", "2a", 0, 0, 0], ["Pu", "2d", 0.5, 0, 0.5], ["O", "4e", 0.1705, 0.1875, 0.4534], ["O", "4e", 0.2585, 0.7207, 0.4427], ["O", "4e", 0.3639, 0.04, 0.2643]]}}, "notes_on_the_results": {"notes": ["Through its 8 O, Sr shares faces with 1 Cd and 1 Pu, edges with 4 Sr, 2 Cd and 2 Pu, and corners with 6 Sr, 1 Cd and 1 Pu. Through its 6 O, Cd shares faces with 2 Sr, edges with 4 Sr, and corners with 2 Sr and 6 Pu. Through its 6 O, Pu shares faces with 2 Sr, edges with 4 Sr, and corners with 2 Sr and 6 Cd.", "Occupations of the f shells' natural orbitals, out of 1 for each spin, with U = 1 eV on Pu: Pu, majority 0.99, 0.98, 0.49, 0.47, 0.34, 0.19 × 2 and minority 0.27, 0.26 × 2, 0.14 × 2, 0.09, 0.00. These 5f orbitals are found without spin–orbit coupling, which would mix them, so the real states are combinations of them.", "The electrons with a U may settle in several states, and this is the lowest that a search found in this cell.", "Its band edges weren't searched for again with spin–orbit coupling, so its gap with that may be too wide.", "Spin–orbit coupling takes its largest spin moment from 2.13 to 0.03 μB.", "A run with spin–orbit coupling can settle in several states, so it was started both afresh and from the saved density of a run without the coupling. A further start, from very small moments on Pu, ended 50 meV per Pu atom below the lower of those, which had a gap of 1.14 eV. So that further start gives the values with the coupling. In the state that is given, Pu's spin density nearly cancels within the atom, so its moment may exist only without the coupling. These starts can't rule out a still lower state. Each run that read the density was on the DFT code, and its time includes a repeat of the run that saved it."]}, "run_times": {"relaxation_and_ground_state": ["The learned potential PET-OMat, first guess at the structure, which DFT may not use (20 atoms): 8 s on 4 vCPUs (AMD EPYC).", "r²SCAN+U single point, 6 runs (20 atoms): from 20 s (36 k-points, light settings) to 3.2 min (36 k-points, spin-polarised) on 4 vCPUs (Intel Xeon), summing to 8.0 min.", "r²SCAN+U single point, 13 runs (spin-polarised): from 9 s (40 atoms, 12 k-points, light settings) to 4.1 min (40 atoms, 72 k-points) on 16 vCPUs, summing to 15 min.", "r²SCAN+U search for the lowest filling of the orbitals, 2 runs (spin-polarised, light settings): 64 s (20 atoms, 8 k-points) and 80 s (40 atoms, 9 k-points) on 4 vCPUs (Intel Xeon).", "r²SCAN+U relaxation (20 atoms, 36 k-points, spin-polarised, 9 steps): 2.6 min on 16 vCPUs (Intel Xeon).", "r²SCAN+U single point with band energies, 3 runs (40 atoms, spin-polarised): from 78 s (12 k-points, bands at 10 k-points) to 5.3 min (72 k-points, bands at 55 k-points) on 16 vCPUs (Intel Xeon), summing to 11 min.", "r²SCAN+U+SOC single point with band energies, 3 runs (40 atoms, 12 k-points, bands at 10 k-points): 12 to 23 min each on 16 vCPUs (Intel Xeon), summing to 54 min.", "Together these used 23 vCPU-hours."]}}